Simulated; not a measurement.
{"material": "amorphous Ta₆₉Si₃₁ oxide", "nominal_atomic_percent": {"O": 70.1, "Si": 9.27, "Ta": 20.63}, "how_its_cells_were_made": "The learned potential PET-MAD-S 1.6 cooled 6 melts of about 97 atoms (starting temperature 4200 to 4500 K) at 92 to 99 K/ps, with its pressure corrected to DFT's, to 45% of their starting temperature, and then to 300 K in a few ps. VASP, in r²SCAN+rVV10 without spin, then relaxed each glass's atoms and volume at 0 K. Springs kept the hot anions from pairing. So fast a quench leaves more disorder than a real glass has, and the composition may really crystallise or unmix.", "cell": "Number 3 of 6. One cell's values scatter about the glass's.", "atoms_in_the_cell": {"O": 68, "Si": 9, "Ta": 20}, "structure": {"method": "A learned potential's quench, last relaxed in r²SCAN+rVV10 by our DFT code.", "cubic_cell_side_angstrom": 11.166, "positions_angstrom": {"O": [[1.97, 7.47, 8.27], [7.24, 8.18, 6.66], [0.69, 3.28, 0.12], [8.92, 1.11, 7.78], [7.22, 4.16, 11.16], [2.74, 3.61, 1.73], [8.06, 0.45, 3.11], [4.16, 0.27, 9.87], [3.06, 2.17, 7.53], [7.37, 9.19, 1.94], [5.88, 0.49, 2.0], [9.02, 2.82, 3.8], [4.81, 5.24, 2.39], [2.08, 0.95, 5.44], [10.79, 10.77, 9.26], [0.93, 9.76, 7.03], [3.54, 3.04, 5.03], [10.64, 4.71, 4.42], [6.09, 9.93, 4.42], [2.89, 6.27, 1.16], [4.37, 8.52, 11.16], [6.42, 10.56, 10.73], [5.81, 2.71, 3.62], [5.78, 1.41, 8.02], [11.1, 5.41, 9.88], [4.26, 8.13, 2.7], [6.27, 8.73, 8.94], [1.67, 10.76, 3.28], [7.43, 3.58, 8.45], [8.46, 8.7, 4.32], [5.2, 5.95, 10.66], [0.16, 8.15, 10.14], [9.48, 7.36, 2.02], [0.15, 6.98, 3.99], [8.41, 5.69, 3.65], [7.75, 6.36, 9.3], [2.54, 5.18, 3.78], [10.65, 1.04, 2.59], [8.79, 8.84, 10.21], [0.39, 5.85, 6.93], [0.43, 10.18, 1.04], [4.56, 7.74, 6.12], [2.96, 2.47, 10.45], [9.16, 10.92, 0.49], [0.39, 3.24, 8.64], [9.5, 3.29, 10.31], [8.72, 9.81, 7.57], [7.1, 0.51, 5.66], [0.71, 5.3, 1.91], [5.31, 5.11, 5.21], [5.04, 3.56, 9.41], [1.27, 3.47, 6.12], [6.27, 7.31, 4.29], [7.88, 5.64, 6.12], [5.66, 5.8, 7.9], [9.79, 3.61, 6.63], [6.55, 6.87, 1.63], [9.82, 7.51, 7.98], [0.12, 1.39, 6.95], [4.18, 0.54, 3.98], [3.2, 9.7, 5.16], [8.46, 2.16, 1.32], [1.8, 1.23, 1.32], [2.17, 7.29, 5.66], [3.75, 9.47, 8.19], [9.72, 10.68, 5.54], [9.43, 4.57, 1.44], [7.34, 3.11, 5.74]], "Si": [[2.28, 5.14, 2.12], [2.75, 11.09, 4.41], [11.0, 3.79, 10.04], [8.62, 3.56, 0.48], [0.79, 0.22, 2.06], [9.14, 1.63, 2.74], [0.02, 2.99, 7.11], [2.08, 2.63, 0.6], [2.5, 2.39, 6.03]], "Ta": [[1.06, 5.88, 5.15], [6.19, 6.51, 6.3], [4.9, 9.67, 9.81], [10.42, 10.93, 7.31], [7.98, 9.87, 5.7], [6.43, 4.9, 9.55], [4.79, 8.57, 4.38], [8.06, 8.1, 8.67], [7.78, 7.51, 2.91], [4.16, 1.97, 9.04], [7.41, 2.08, 7.34], [7.4, 10.79, 1.11], [10.45, 9.74, 10.73], [4.72, 6.85, 1.05], [6.07, 0.83, 3.82], [8.77, 4.25, 5.12], [0.21, 6.83, 8.69], [10.24, 5.76, 2.71], [4.58, 4.16, 3.87], [2.52, 8.72, 6.98]]}}, "density": {"method": "The volume that VASP's r²SCAN+rVV10 gave after the learned potential's quench.", "known_error": "It was 4% from the measured density (root mean square) in 45 oxide glasses and dense films.", "g_per_cm3": 5.92}, "thermal_conductivity": {"method": "Calculated by the harmonic theory of Allen and Feldman, in r²SCAN+rVV10 without spin, by our plane-wave PAW DFT code. That relaxed the cell's atoms again at its volume, to 0.003 eV/Å, and found its force constants by perturbation theory, at 500 eV and Γ. They were interpolated to 4×4×4 wavevectors, with the long-ranged forces of the Born charges. A mode's diffusivity sums its couplings to the others by the heat flux, and we gave that sum's delta function a Gaussian's standard deviation of 1.2 meV, which is four spacings of the lower half of the modes. The modes have Bose–Einstein statistics, and the structure is frozen at every temperature. Anharmonicity, the long free paths of sound waves, any electrons' heat and a film's interfaces are left out.", "known_error": "It usually reads low, and it failed its check on films. For about 55 bulk oxide glasses at room temperature, it gave a median 0.8 of the measured value, and 0.65 to 1.1 for eight in ten. About a quarter of those were measured as diffusivities, which we multiplied by our own heat capacities. For 19 oxide and nitride films the median was 0.8 too, but that range was 0.5 to 1.6, and it predicted the changes between one laboratory's films no better than assuming none. In–Zn and In–Ga–Zn oxides read 0.45 to 0.75, and no oxide of Hf or Zr could be checked. Other temperatures are nearly unchecked, and the cold values can be much lower still, as Si₃N₄'s was at 100 K.", "at_300_k_w_per_m_k": 0.709, "along_x_y_and_z_at_300_k_w_per_m_k": [0.689, 0.721, 0.716], "by_temperature_w_per_m_k": {"100 K": 0.376, "150 K": 0.502, "200 K": 0.592, "250 K": 0.658, "300 K": 0.709, "400 K": 0.777, "500 K": 0.819, "600 K": 0.846}}, "dielectric_response": {"method": "Perturbation theory in r²SCAN+rVV10 by our DFT code, on a shifted 2×2×2 mesh, with the ions' part from the harmonic modes at Γ. One soft mode can dominate that part in a cell.", "known_error": "These weren't themselves checked against measurements. In 356 oxide cells both constants were a median 2% above those of a method in VASP, whose static constant erred by about 25% against measured oxides. That one was 1.6 to 1.8 times too high for five of nine films with much La or Zr, and only 0.4 to 0.6 of the four highest measured constants, those of Nb₂O₅, SrTa₂O₆, LaLuO₃ and a bismuth borate.", "electronic_dielectric_constant": 3.61, "static_dielectric_constant": 15.0, "mean_born_charges_e": {"O": -2.3, "Si": 3.9, "Ta": 6.06}}, "run_times": ["r²SCAN+rVV10 relaxation, perturbation theory with a field and Allen–Feldman sums in our DFT code (97 atoms): 565 s on 16 vCPUs (AMD EPYC)."]}